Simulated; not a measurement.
{"formula": "Rb2SiP4O13", "space_group": "P-1", "property": "orbital make-up of the electronic states", "method": {"name": "r²SCAN, with Löwdin's projections of the states", "program": "our DFT code", "known_error": "In our tests on 61 crystals, our DFT code and VASP agreed within 0.05 eV on a centre and 1 point on a share nine times in ten, but another choice of orbitals often changes a share by 10 to 60% of itself, and typically moves a centre by 0.1 eV, or by 0.3 for an early metal's d and 0.7 for a metal's p."}, "notes": ["Our DFT code projects the states on free atoms' orbitals, made orthogonal by Löwdin's method, and our own script averages over energy, so counts and shares are approximate.", "A shell's centre is the mean energy of the middle 80% of its filled states, over all its element's atoms, and its marks are the means around their 10% and 90% points. Its count includes its share of the bonds, so a formally empty shell has one too.", "What a shell has below the lowest energy that is counted, as in the 2s bands of N, O and F, is left out, so its count can be short.", "Energies are from the valence-band top, and states are counted down to −12 eV, or −17 for Rb 4p. A shell may have gaps between its marks, so its centre is a mean and needn't be a level. Weight in a distant band can pull a mark far out, and the centre too.", "The shares of the highest filled and the lowest empty state are means over any states that are degenerate with them. Those within 0.3 eV can differ, since a flatter band nearby can outweigh that state.", "These states are calculated without spin–orbit coupling, which would split Rb 4p.", "The remaining notes are on the crystal's structure and ground state.", "The gap in r²SCAN is typically 20 to 30% too narrow, by our tests."], "caution": "Some of these results are doubtful; see the notes after them.", "structure": {"cell": {"a": 4.865, "b": 7.73, "c": 15.182, "alpha": 84.41, "beta": 83.92, "gamma": 81.97}, "sites": [["Rb", "2i", 0.172, 0.2464, 0.4884], ["Rb", "2i", 0.226, 0.1883, 0.9704], ["Si", "2i", 0.0469, 0.4343, 0.2412], ["P", "2i", 0.1745, 0.9108, 0.6924], ["P", "2i", 0.1826, 0.8131, 0.2118], ["P", "2i", 0.3945, 0.7188, 0.8501], ["P", "2i", 0.4851, 0.5839, 0.3368], ["O", "2i", 0.0141, 0.1016, 0.7081], ["O", "2i", 0.0408, 0.2166, 0.2899], ["O", "2i", 0.0536, 0.653, 0.1933], ["O", "2i", 0.2036, 0.4871, 0.6715], ["O", "2i", 0.2196, 0.5812, 0.8266], ["O", "2i", 0.2303, 0.937, 0.134], ["O", "2i", 0.2965, 0.3582, 0.1555], ["O", "2i", 0.3029, 0.7934, 0.936], ["O", "2i", 0.3138, 0.448, 0.3096], ["O", "2i", 0.3214, 0.922, 0.6027], ["O", "2i", 0.3721, 0.8739, 0.77], ["O", "2i", 0.3846, 0.6497, 0.424], ["O", "2i", 0.4584, 0.7433, 0.2578]], "relaxed_in": "r²SCAN", "starting_structure": "a measured one from the Crystallography Open Database"}, "values": {"filled_shells": {"Rb 4p": {"electrons_per_atom": 6.0, "centre_eV": -7.82, "lower_mark_eV": -8.0, "upper_mark_eV": -7.5}, "Si 3p": {"electrons_per_atom": 1.0, "centre_eV": -7.06, "lower_mark_eV": -9.0, "upper_mark_eV": -3.7}, "P 3p": {"electrons_per_atom": 1.2, "centre_eV": -5.72, "lower_mark_eV": -9.8, "upper_mark_eV": -1.7}, "O 2p": {"electrons_per_atom": 5.0, "centre_eV": -3.01, "lower_mark_eV": -7.8, "upper_mark_eV": -0.5}}, "shares_within_0.3_eV_of_the_valence_band_top_percent": {"O 2p": 97, "P 3p": 1, "the rest": 2}, "shares_within_0.3_eV_of_the_conduction_band_bottom_percent": {"O 2p": 3, "P 3p": 1, "the rest": 96}, "shares_of_the_highest_filled_state_percent": {"O 2p": 97, "the rest": 2}, "shares_of_the_lowest_empty_state_percent": {"O 2p": 2, "the rest": 98}}, "ground_state": {"method": "r²SCAN", "program": "our DFT code", "energy_above_hull_meV_per_atom": 0, "magnetic_order": "none"}, "notes_on_the_results": {"notes": ["The highest energy at which Rb 4p holds most of the states is −7.63 eV, with no empty range between that and the next filled states.", "The rest of the states lies in shells that aren't named, such as most elements' outer s, or in no orbital, as between the atoms. At the conduction-band bottom it is so large that the named shells are a poor description. Most metals' empty p shells aren't projected on, so their neighbours' counts and shares take in part of that weight."]}, "run_times": {"this_property": ["Our DFT code, r²SCAN single point with density of states (40 atoms, 72 k-points, 384-point k-mesh for the density of states): 3.1 min on 16 vCPUs (AMD EPYC)."]}}